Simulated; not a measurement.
{"formula": "Sr2NpZrS6", "space_group": "P2_1/c", "property": "magnetic ground state among collinear orders", "method": {"name": "r²SCAN+rVV10", "program": "dft", "known_error": "On compounds of Ce, Yb and the actinides in our tests, it told rightly whether a magnet has a net moment or is an antiferromagnet in 29 of 41, and gave moments to 30 of 43 that have no magnetic order."}, "notes": ["The moments are spins alone, and a site's is that within a sphere whose radius is about 0.4 of its atom's shortest bond.", "The values with spin–orbit coupling rest on a further run, with no atom moved and the spins started along c. All the others leave it out. A small change in an actinide's spin doesn't show that the coupling matters little.", "A partly filled 5f shell has several states in r²SCAN, and a calculation can end in one that is up to 0.1 eV per atom above the lowest, with another gap and another ranking of the magnetic orders.", "The moments on neptunium are the spins alone, without the orbital moment, which opposes the spin and is usually as large or larger. The real moments on neptunium, and their order, may be quite different, or they may vanish.", "r²SCAN puts the filled 5f levels of neptunium too high and the empty ones too low, so the real gap may be much wider than r²SCAN's.", "With spin–orbit coupling a gap in r²SCAN+rVV10 is usually too narrow, so it needn't be nearer the real one than the gap without."], "caution": "Some of these results are doubtful; see the notes after them.", "values": {"magnetic_order": "antiferromagnetic", "kind_of_order_is_decided_in_this_method": true, "net_moment_μB_per_formula_unit": 0.0, "site_moments_μB": {"Np": [2.9, -2.9]}, "with_spin_orbit": {"sizes_of_spin_moments_μB": {"Np": 2.74}}, "without_it_on_the_same_k_points": {"sizes_of_spin_moments_μB": {"Np": 2.9}}, "list_of_orders": [{"order": "the ground state's order (spins opposed in all of the Np–Np pairs at 6.82 Å, all at 7.03 Å, none at 7.07 Å and none at 7.29 Å)", "energy_meV_per_magnetic_atom": -1.2}, {"order": "spins opposed in all of the Np–Np pairs at 6.82 Å, none at 7.03 Å, all at 7.07 Å and none at 7.29 Å", "energy_meV_per_magnetic_atom": -0.4}, {"order": "spins opposed in none of the Np–Np pairs at 6.82 Å, half at 7.03 Å, half at 7.07 Å and none at 7.29 Å", "energy_meV_per_magnetic_atom": -0.2}, {"order": "parallel spins", "energy_meV_per_magnetic_atom": 0}]}, "structure": {"cell": {"a": 6.824, "b": 7.29, "c": 12.013, "beta": 124.12}, "sites": [["Sr", "4e", 0.278, 0.0811, 0.7512], ["Np", "2a", 0, 0, 0], ["Zr", "2d", 0.5, 0, 0.5], ["S", "4e", 0.1477, 0.029, 0.2562], ["S", "4e", 0.2498, 0.6894, 0.0551], ["S", "4e", 0.3726, 0.2005, 0.0565]], "relaxed_in": "r²SCAN+rVV10", "starting_structure": "a calculated one from the Alexandria database"}, "ground_state": {"method": "r²SCAN+rVV10", "program": "dft", "energy_above_hull_meV_per_atom": 24}, "notes_on_the_results": {"notes": ["By their coarse meshes of k-points, the list's energies can be several meV off.", "Spins are opposed in all of the Np–Np pairs at 6.82 Å and in all at 7.03 Å. The spins form alternating (1 0 −2) layers, 5.6 Å apart. With its spins parallel, the net moment is 3.00 μB per formula unit, which counts the spin outside the spheres too.", "This is the lowest state found from nine collinear starts. The list's distances and energies, per Np, are from rougher runs with fewer k-points, on the structure relaxed from parallel spins. With the full k-points, and relaxed only where that promised a gain, this state lies 0.8 meV per Np below parallel spins. Relaxing this order promised next to no gain, so its structure is the one to which the parallel start relaxed. The list leaves out further states, from 0.0 up.", "The ground state's band edges weren't searched for again with spin–orbit coupling, so its gap with that may be too wide."]}}